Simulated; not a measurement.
{"formula": "Bi2CoTiO6", "space_group": "Pm", "property": "refractive index and optical absorption", "method": {"name": "r²SCAN+U by independent particles, moved to HSE06's gap, without excitons, local fields, phonons or spin–orbit coupling", "program": "dft", "known_error": "We have no test on magnets, and in our tests on 54 other crystals with direct gaps over 1.2 eV, it missed the refractive index measured below the gap by 3% on average."}, "notes": ["In a magnet one shift for all transitions is crude, and those within an ion's own shell, which colour many such crystals, are missing. If p, d or f levels of Bi form a band edge, spin–orbit coupling mixes them, which can brighten a weak or forbidden transition, though not one that parity forbids, and can shrink the spread between polarisations.", "Spin–orbit coupling, which is left out, narrows the band gap by an estimated 0.23 eV, and may move the onsets by as much.", "The onsets share the error of HSE06's gap. In our tests on 44 magnetic insulators of 3d metals, HSE06 missed the measured gap, mostly an edge of absorption, by 0.7 eV on average, and was usually too wide.", "The remaining notes are on the crystal's structure and ground state.", "In our tests on oxides, the gap in r²SCAN with a U missed measured ones by 0.5 eV on average, and was about as often too wide as too narrow.", "With spin–orbit coupling a gap in r²SCAN+U is usually too narrow, so it needn't be nearer the real one than the gap without.", "r²SCAN+U can choose the wrong magnetic order, or give one to a crystal that really has none."], "values": {"refractive_index_at_long_wavelengths": 2.29, "electronic_permittivity": 5.24, "refractive_index_at_589_nm": 2.39, "refractive_index_at_589_nm_by_polarisation": {"at 14° from a": 2.33, "along b": 2.4, "at 15° from c": 2.42}, "birefringence_at_long_wavelengths": 0.076, "birefringence_at_589_nm": 0.092, "abbe_number": null, "onset_of_direct_absorption_at_1_per_μm_eV": 3.27, "onset_above_band_gap_eV": 0.94, "onset_of_direct_absorption_at_10_per_μm_eV": 4.19, "direct_absorption_at_589_nm_per_μm": 0, "efficiency_of_an_ideal_solar_cell_0.5_μm_thick_by_direct_absorption_percent": 2.6}, "structure": {"cell": {"a": 4.775, "b": 5.379, "c": 5.398, "beta": 91.08}, "sites": [["Bi", "1a", 0, 0, 0], ["Bi", "1b", 0.0402, 0.5, 0.546], ["Co", "1a", 0.4485, 0, 0.5591], ["Ti", "1b", 0.4376, 0.5, 0.0765], ["O", "1a", 0.8472, 0, 0.6255], ["O", "1b", 0.8069, 0.5, 0.0736], ["O", "2c", 0.2995, 0.258, 0.8271], ["O", "2c", 0.3113, 0.2625, 0.3163]], "relaxed_in": "r²SCAN+U (U = 2.3 eV on Co and 1.4 eV on Ti)", "starting_structure": "a calculated one from the Alexandria database"}, "ground_state": {"method": "r²SCAN+U", "program": "dft", "energy_above_hull_meV_per_atom": 45, "magnetic_order": "antiferromagnetic"}, "notes_on_the_results": {"notes": ["Every transition is moved up by 0.62 eV, which makes the least direct gap 2.51 eV, as in HSE06. The band gap in HSE06 is 2.34 eV, and without phonons nothing is absorbed between the two.", "The transition across r²SCAN+U's least direct gap is weak: its Kane energy 2|p|²/m is 0.04 eV, as a mean over polarisations. The first transition at that point whose mean Kane energy is 1 eV or more lies 1.65 eV higher.", "Direct absorption that is under 1 per μm, but can still matter in a thick piece, begins at the least direct gap of 2.51 eV.", "Some polarisation reaches 1 per μm at 3.17 eV, and at 3.48 eV all of them do, a spread of 0.30 eV. The first polarisation lies at 19° from a and the last at 33° from c, 75° apart.", "Up to 10 eV, the mean ε₂, smoothed by 0.1 eV, has a peak of 8.6 at 7.0 eV.", "The mean index rises by 0.0798 from 656 to 486 nm, for an Abbe number of 17.4, which doesn't count, since the crystal absorbs at or near those wavelengths.", "Sunlight (AM1.5G) offers 8.4 mA/cm² above the band gap of 2.34 eV, of which a film 500 nm thick on a mirror, with no reflection at its front, absorbs 1.4 by direct transitions. With only the radiative loss of a perfect absorber with that gap, a film's efficiency would be 2.6%."]}, "run_times": {"this_property": ["HSE06 single point with band energies (20 atoms, 3×3×3 k-mesh, bands at 5 k-points, spin-polarised): 69 s on 16 vCPUs (AMD EPYC).", "r²SCAN+U single point with independent-particle optics (20 atoms, 144 k-points, 72-point k-mesh for the optics, 175 bands, k·p interpolation between the k-points, spin-polarised): 1.7 min on 16 vCPUs (AMD EPYC).", "r²SCAN+U single point with independent-particle optics (20 atoms, 144 k-points, 1 k-point for the optics, 49 empty bands, spin-polarised): 53 s on 16 vCPUs (AMD EPYC).", "Together these used 60 vCPU-minutes."]}}